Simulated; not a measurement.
{"series": "Al(iPr-amd)Cl2* → Al(iPr-amd)Cl* + Cl* (iPr-amd is N,N'-diisopropylacetamidinate, C8H17N2), on the clean faces of conductors", "what_changes": "the face", "about": "These values are gathered from the members' own records, and the series may have further members that aren't given here. A pair of members is compared in the methods that have both. The methods disagree on it if two put it in opposite orders, each by more than any stated margin, and it's otherwise too close to tell if one is within that margin. Signs are counted likewise. A percentage is null where the mean size is within the margin. Agreement between methods doesn't show that they're right.", "quantities": [{"quantity": "the reaction's energy, in eV", "methods_and_checks": ["Plane-wave PAW DFT. rev-vdW-DF2 made the structures and vibrations, from starts that learned potentials proposed, and r²SCAN+rVV10, optB88-vdW and RPBE are single points on those structures. optB88-vdW is close kin to rev-vdW-DF2, so their agreement shows little, and RPBE has no dispersion, so it binds large fragments too weakly. A star marks what is adsorbed. Each fragment is alone in its cell on a clean face, where a film that grows is crowded and rough. Energies are electronic, with no zero-point energy unless they say so. Against 9 binding energies of H, O and small molecules on Ru, Rh and Ir, derived from measurements, the mean absolute error was 0.33 eV (29% of the mean size) in rev-vdW-DF2, 0.49 (43%) in r²SCAN+rVV10, 0.33 (29%) in optB88-vdW and 0.29 (25%) in RPBE. In rev-vdW-DF2, all of them were too strong. RPBE's error is mostly that of NH₃ and two alkanes, which it binds too weakly or not at all. In rev-vdW-DF2, 7 differences between them of over 0.2 eV (0.61 on average) were 25% off, and 100% had the right sign. So rev-vdW-DF2 missed our pass mark (0.2 eV and 25%, with differences under 50% off and 85% right in sign). Trends between faces are barely tested. No measured case had a halogen, a precursor or a large ligand, or was on Mo or a compound. In all 26 whole reactions that were checked against tabulated enthalpies (of metal halides, carbonyls and RuO₄), all four methods put the way from the gaseous precursor to the film too far uphill, by a mean 1.6 to 1.9 eV a molecule (47% to 57% of the mean size). Their spread doesn't show this error, and how it's shared among the steps is unknown."], "members": [{"member": "CoAl(110)", "note": "Al(iPr-amd)Cl2* had the program's warning on its electronic state: unconfirmed nonmagnetic state. Al(iPr-amd)Cl* had the program's warning on its electronic state: unconfirmed nonmagnetic state.", "rev-vdW-DF2": -0.68, "r²SCAN+rVV10": -0.68, "optB88-vdW": -0.7, "RPBE": -1.5}, {"member": "NiAl(100)", "rev-vdW-DF2": -0.42, "r²SCAN+rVV10": -0.43, "optB88-vdW": -0.45, "RPBE": -0.55}, {"member": "NiAl(110)", "rev-vdW-DF2": -0.03, "r²SCAN+rVV10": -0.17, "optB88-vdW": 0.05, "RPBE": -0.34}, {"member": "Ni₂Al₃(10-11)", "rev-vdW-DF2": -0.89, "r²SCAN+rVV10": -0.9, "optB88-vdW": -0.86, "RPBE": -1.0}, {"member": "η₂-CuAl(001)", "rev-vdW-DF2": -0.51, "r²SCAN+rVV10": -0.45, "optB88-vdW": -0.6, "RPBE": -0.23}, {"member": "θ-CuAl₂(001)", "rev-vdW-DF2": -0.19, "r²SCAN+rVV10": 0.17, "optB88-vdW": -0.34, "RPBE": -0.55}, {"member": "θ-CuAl₂(101)", "rev-vdW-DF2": -0.26, "r²SCAN+rVV10": -0.41, "optB88-vdW": -0.23, "RPBE": -0.36}], "agreement": {"margin": 0.05, "all methods but RPBE": {"on_each_member's_sign": {"agree": 5, "disagree": 1, "too_close_to_tell": 1}, "on_each_pair's_order": {"agree": 16, "disagree": 2, "too_close_to_tell": 3}}, "all methods": {"on_each_member's_sign": {"agree": 5, "disagree": 1, "too_close_to_tell": 1}, "on_each_pair's_order": {"agree": 11, "disagree": 7, "too_close_to_tell": 3}}, "r²SCAN+rVV10 against rev-vdW-DF2": {"on_each_member's_sign": {"agree": 5, "disagree": 1, "too_close_to_tell": 1}, "on_each_pair's_order": {"agree": 17, "disagree": 1, "too_close_to_tell": 3}, "mean_difference": 0.0157, "mean_absolute_difference_as_percent_of_the_mean_size": 24.5, "mean_absolute_difference_in_changes_between_members_as_percent_of_their_mean_size": 50.9}, "optB88-vdW against rev-vdW-DF2": {"on_each_member's_sign": {"agree": 6, "disagree": 0, "too_close_to_tell": 1}, "on_each_pair's_order": {"agree": 20, "disagree": 1}, "mean_difference": -0.0214, "mean_absolute_difference_as_percent_of_the_mean_size": 14.4, "mean_absolute_difference_in_changes_between_members_as_percent_of_their_mean_size": 26.0}, "RPBE against rev-vdW-DF2": {"on_each_member's_sign": {"agree": 6, "disagree": 0, "too_close_to_tell": 1}, "on_each_pair's_order": {"agree": 13, "disagree": 6, "too_close_to_tell": 2}, "mean_difference": -0.221, "mean_absolute_difference_as_percent_of_the_mean_size": 70.8, "mean_absolute_difference_in_changes_between_members_as_percent_of_their_mean_size": 105.5}}}, {"quantity": "the barrier, as the rise from the reactants to the highest of them, the top and the products, in eV", "methods_and_checks": ["Plane-wave PAW DFT. rev-vdW-DF2 made the structures and vibrations, from starts that learned potentials proposed, and r²SCAN+rVV10, optB88-vdW and RPBE are single points on those structures. optB88-vdW is close kin to rev-vdW-DF2, so their agreement shows little, and RPBE has no dispersion, so it binds large fragments too weakly. A star marks what is adsorbed. Each fragment is alone in its cell on a clean face, where a film that grows is crowded and rough. Energies are electronic, with no zero-point energy unless they say so. Against 15 barriers of small molecules on Ru, Rh, Ir and NiAl, derived from measurements (three are those of functionals that match molecular beams, one of them RPBE), the mean absolute error was 0.41 eV (46% of the mean size) in rev-vdW-DF2, 0.50 (55%) in r²SCAN+rVV10, 0.35 (39%) in optB88-vdW and 0.16 (18%) in RPBE. On average rev-vdW-DF2 put the 7 from the gas 0.56 eV (77%) too low, the 5 splittings on the surface 0.29 eV (31%) too low and the 3 recombinations 0.28 eV (22%) too high. In rev-vdW-DF2, 29 differences between them of over 0.2 eV (0.87 on average) were 58% off, and 86% had the right sign. So rev-vdW-DF2 missed our pass mark (0.2 eV and 25%, with differences under 50% off and 85% right in sign). RPBE met it. Trends between faces are barely tested. No measured case had a halogen, a precursor or a large ligand, or was on Mo or a silicide. In all 26 whole reactions that were checked against tabulated enthalpies (of metal halides, carbonyls and RuO₄), all four methods put the way from the gaseous precursor to the film too far uphill, by a mean 1.6 to 1.9 eV a molecule (47% to 57% of the mean size). Their spread doesn't show this error, and how it's shared among the steps is unknown."]}]}